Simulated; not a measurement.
{"formula": "RbK3Au2As2", "space_group": "Pm", "property": "spin–orbit splittings at the band edges", "method": {"name": "r²SCAN with spin–orbit coupling", "program": "dft", "known_error": "In our tests on 11 semiconductors with no atom heavier than tellurium, r²SCAN's split-off energies were typically 5% under the measured ones (in Carrier and Wei, arXiv:cond-mat/0403409), while its gaps are usually too narrow, and its spin splittings have had only one test against measurement (Sakano et al., arXiv:1205.3005)."}, "notes": ["The bands, and so the gap, were made self-consistent with spin–orbit coupling, with no atom moved.", "The remaining notes are on the crystal's structure and ground state.", "The gap in r²SCAN+rVV10 is typically 20 to 30% too narrow, by our tests."], "structure": {"cell": {"a": 6.196, "b": 6.202, "c": 6.364, "beta": 105.41}, "sites": [["Rb", "1a", 0, 0, 0], ["K", "1a", 0.347, 0, 0.662], ["K", "1b", 0.0559, 0.5, 0.3457], ["K", "1b", 0.7079, 0.5, 0.6842], ["Au", "2c", 0.5312, 0.2513, 0.1737], ["As", "1a", 0.7772, 0, 0.4399], ["As", "1b", 0.2767, 0.5, 0.9102]], "relaxed_in": "r²SCAN+rVV10", "starting_structure": "a calculated one from the Open Quantum Materials Database"}, "values": {"r²SCAN_gap_without_the_coupling_eV": 1.23, "r²SCAN_gap_with_the_coupling_eV": 1.14, "valence_top_at": "Γ", "conduction_bottom_at": "Γ", "valence_spin_splitting_meV": 0, "valence_spin_splitting_coefficient_α_eV_Å": "under 0.05", "conduction_spin_splitting_meV": 0, "conduction_spin_splitting_coefficient_α_eV_Å": 0.25}, "ground_state": {"method": "r²SCAN+rVV10", "program": "dft", "energy_above_hull_meV_per_atom": 4, "magnetic_order": "none"}, "notes_on_the_results": {"notes": ["Without the coupling, neither edge is a threefold level that lies clear of the other bands, so no split-off energy is given.", "Spins at the valence edge: the band's two branches lie within 1 meV of each other. Near Γ they have no splitting that is linear in k, or one with a coefficient under 0.05 eV Å. The fit gives about 0.044, which is too small to be resolved here.", "Spins at the conduction edge: the band's two branches lie within 1 meV of each other. Near Γ they part by 2αk, with a linear coefficient α of 0.25 eV Å along [0 1 0], 0.12 roughly along [1 0 1], and next to nothing at right angles to both. The spins mix Rashba's pattern with Dresselhaus's. Their component along any one axis makes up at most 81% of their squared length, with each direction of k weighted by its splitting squared. Rashba's pattern makes up 42% of the spins' squared length, with the same weights."]}, "run_times": {"this_property": ["r²SCAN single point, 2 runs (8 atoms): 10 s (36 k-points) and 28 s (150 k-points) on 4 vCPUs (Intel Xeon).", "r²SCAN single point with band energies, 2 runs (8 atoms, 36 k-points): 12 s (bands at 10 k-points) and 37 s (bands at 111 k-points) on 4 vCPUs (Intel Xeon).", "r²SCAN+SOC single point with band energies (8 atoms, 36 k-points, with a search for the band edges over many further k-points): 25 s on 16 vCPUs (Intel Xeon).", "Together these used 12 vCPU-minutes."]}}